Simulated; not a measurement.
{"formula": "La2Co2O3Se2", "space_group": "I4/mmm", "property": "a calculation that gave no result", "of": {"calculation": "the dielectric response"}, "method": {"name": "the dielectric response, for the crystal as relaxed in r²SCAN", "program": "dft"}, "notes": ["Perturbation theory here doesn't take r²SCAN with spin. So this calculation moves atoms for the vibrations and the Born charges, and takes the electronic permittivity from HSE06, or failing that from PBEsol. It also repeats the whole in PBEsol, for comparison.", "The remaining notes are on the crystal's structure and ground state.", "r²SCAN can choose the wrong magnetic order, or give one to a crystal that really has none.", "r²SCAN puts the magnetic metals Cr, Fe and Co too low in energy beside many of their compounds, so this crystal's energy above the hull may be too high."], "caution": "The crystal's structure or ground state is in some doubt; see the notes after the results.", "structure": {"cell": {"a": 4.062, "c": 18.537}, "sites": [["La", "4e", 0, 0, 0.1834], ["Co", "4c", 0, 0.5, 0], ["O", "2a", 0, 0, 0], ["O", "4d", 0, 0.5, 0.25], ["Se", "4e", 0, 0, 0.4063]], "relaxed_in": "r²SCAN", "starting_structure": "a measured one from the Crystallography Open Database"}, "ground_state": {"method": "r²SCAN", "program": "dft", "energy_above_hull_meV_per_atom": 33, "magnetic_order": "antiferromagnetic"}, "notes_on_the_results": {"notes": ["The electrons settled in another state.", "The remaining notes are on the crystal's structure and ground state.", "In its magnetic order, a distortion shifts atoms by up to 0.02 Å, which is averaged out in the structure that is given.", "Without a U, the gap in r²SCAN of a compound with moments on an open d shell can be several times too narrow."]}, "run_times": {"this_calculation": ["r²SCAN finite-difference Γ-point phonons with their ground state, with its SCF unconverged (36 atoms, 45 k-points, spin-polarised): 31 min on 16 vCPUs (AMD EPYC).", "r²SCAN single point with Berry-phase polarisation (36 atoms, 100 k-points, spin-polarised): 15 min on 16 vCPUs (AMD EPYC).", "Together these used 12 vCPU-hours."]}}